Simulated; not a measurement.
{"formula": "GaSe2", "space_group": "P1", "property": "point defect", "of": {"defect": "N on Se's site", "site": ["Se", "1a", 0.4973, 0.8919, 0.2387]}, "method": {"name": "HSE06 supercell at one k-point, with the atoms held where r²SCAN+rVV10 left them after a search in PBEsol, and corrected for its size", "program": "VASP 6.6.1, with our DFT code for the band gap and the permittivities, and pydefect 0.10.1 for the correction"}, "notes": ["Only the nearest neighbours are listed, so longer bonds may be left out."], "caution": "Some of these results are doubtful; see the notes after them.", "values": {"host_band_gap_eV": 1.6, "stable_charges": [0, -1], "transition_levels": [{"charges": "0/-1", "above_valence_band_eV": 0.41, "below_conduction_band_eV": 1.19}]}, "structure": {"cell": {"a": 3.849, "b": 6.041, "c": 6.901, "alpha": 69.54, "beta": 87.06, "gamma": 81.91}, "sites": [["Ga", "1a", 0, 0, 0], ["Ga", "1a", 0.324, 0.582, 0.739], ["Se", "1a", 0.1234, 0.9949, 0.6667], ["Se", "1a", 0.4014, 0.4863, 0.4292], ["Se", "1a", 0.4973, 0.8919, 0.2387], ["Se", "1a", 0.8427, 0.4184, 0.9709]], "relaxed_in": "r²SCAN+rVV10", "starting_structure": "a calculated one from the Alexandria database"}, "ground_state": {"method": "r²SCAN+rVV10", "program": "our DFT code", "energy_above_hull_meV_per_atom": 82, "magnetic_order": "none"}, "notes_on_the_results": {"notes": ["Charges from +1 to −1 were calculated, in a supercell of 48 atoms whose images lie 10.6 Å apart. There, at one mean-value k-point, away from Γ, VASP relaxed ten defect structures with PBEsol, and then, with r²SCAN+rVV10, the best at each charge that the defect held. A relaxation stops, often at its first step in the second functional, once it is predicted to gain under 4 meV more in the first or 8 meV in the second, and that gain is counted. One that runs out of steps may have up to 50 meV left. The size correction (after Kumagai and Oba) uses a static permittivity of 8.3 to 17.6 by axis. Of three sites it is on the one that is lowest at a charge of −1, by 0.08 and 1.06 eV in PBEsol. Its other charges were started only there, and on another site its levels may differ. Of the four sites that Se has, only three were calculated.", "VASP then ran HSE06 on two of the defect's structures and on the perfect cell, with the atoms held. Those are the states that were stable in r²SCAN or might become so, and the hybrid hasn't tested any other charge. The valence-band top is the perfect cell's highest level, moved by r²SCAN's step from its k-point to the true top, and the gap of 1.6 eV is HSE06's by our DFT code.", "As the Fermi level rises through the gap, the defect's charge goes from 0 to −1. (0/−1) lies 0.41 eV above the valence-band top and 1.19 eV below the conduction-band bottom. No positive state was found to be stable in the gap.", "Counting from the valence-band top, the study from r²SCAN+rVV10's energies, in the same gap, has (0/−1) at 0.17 eV. Not all of that study's levels are settled.", "At a charge of −1, it has 1 Se at 1.87 Å and 2 Ga at 1.92 Å, where Se had 1 Se at 2.41 Å and 2 Ga at 2.45 to 2.48 Å, and lies 0.5 Å off the site. At a charge of 0, with one unpaired electron and 61% of the atoms' spin on two Se, it has 1 Se at 1.84 Å and 2 Ga at 1.93 Å, where Se had 1 Se at 2.41 Å and 2 Ga at 2.45 to 2.48 Å, and lies 0.5 Å off the site, and one Se atom has moved 0.7 Å towards the defect's site.", "The remaining notes are on the crystal's structure and ground state.", "At its size, the gap in r²SCAN+rVV10 is typically 20 to 40% too narrow, by our tests, and can be under half the real one."], "on_the_method": {"known_error": "Only two deep acceptors' levels were checked, which were 0.06 and 0.13 eV deeper than measured."}}, "run_times": {"this_property": ["Our DFT code, r²SCAN single point, 2 runs (6 atoms): 13 s (72 k-points) and 30 s (280 k-points) on 4 vCPUs (AMD EPYC).", "Our DFT code, r²SCAN single point with band energies, 3 runs (6 atoms, 72 k-points): from 17 s (bands at 75 k-points) to 27 s (bands at 216 k-points) on 4 vCPUs (AMD EPYC), summing to 66 s.", "Our DFT code, HSE06 single point with band energies (6 atoms, 112 k-points, bands at 4 k-points): 2.2 min on 16 vCPUs (AMD EPYC).", "Our DFT code, r²SCAN single point with band energies (6 atoms, 144 k-points, bands at 4 k-points): 24 s on 4 vCPUs (Intel Xeon).", "Our DFT code, r²SCAN DFPT Γ-point phonons, permittivity and Born charges with their ground state (6 atoms, 160 k-points, 576-point k-mesh for the density and further k-points of its own for the field's response): 1.9 min on 16 vCPUs (AMD EPYC).", "pydefect, finite-size charge corrections, 10 runs: 2 s each on 4 vCPUs (AMD EPYC), summing to 20 s.", "Its runs, timed or not, include those on the perfect crystal, and the semilocal search for the defect's structures."]}}